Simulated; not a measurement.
{"formula": "C2H8N2O7V2Zn2", "space_group": "P2_1", "property": "orbital make-up of the electronic states", "method": {"name": "r²SCAN+U+rVV10 (U = 1 eV on V), with Löwdin's projections of the states", "program": "our DFT code", "known_error": "In our tests on eleven compounds of Cr to Ni, VASP's U, which acts on other orbitals than our DFT code's, gave the d states 1 to 9 points more of the valence edge, in one made the lowest empty state another band's, and moved the d states' centre up by up to 0.4 eV and the anion's p down by up to 0.6 in the five where those were compared, while another choice of orbitals often changes a share by 10 to 60% of itself."}, "notes": ["Our DFT code projects the states on free atoms' orbitals, made orthogonal by Löwdin's method, and our own script averages over energy, so counts and shares are approximate.", "A shell's centre is the mean energy of the middle 80% of its filled states, over all its element's atoms, and its marks are the means around their 10% and 90% points. Its count includes its share of the bonds, so a formally empty shell has one too.", "What a shell has below the lowest energy that is counted, as in the 2s bands of N, O and F, is left out, so its count can be short.", "In our tests against measurement (in arXiv:1505.05245 and arXiv:2007.11150), r²SCAN put the d states of Zn and Cd 1.6 to 3.2 eV too high.", "Energies are from the valence-band top, and states are counted down to −12 eV, or −17 for Zn 3d. A shell may have gaps between its marks, so its centre is a mean and needn't be a level. Weight in a distant band can pull a mark far out, and the centre too.", "The U lowers the filled states of the shell that it acts on and raises the empty ones, so these figures depend on its size.", "The shares of the highest filled and the lowest empty state are means over any states that are degenerate with them. Those within 0.3 eV can differ, since a flatter band nearby can outweigh that state.", "The rest of the states lies in shells that aren't named, such as most elements' outer s, or in no orbital, as between the atoms. Most metals' empty p shells aren't projected on, so their neighbours' counts and shares take in part of that weight.", "The remaining notes are on the crystal's structure and ground state.", "In our tests on oxides, the gap in r²SCAN with a U missed measured ones by 0.5 eV on average, and was about as often too wide as too narrow."], "structure": {"cell": {"a": 7.017, "b": 8.502, "c": 8.087, "beta": 111.64}, "sites": [["N", "2a", 0.0341, 0, 0.3642], ["N", "2a", 0.4139, 0.2883, 0.9686], ["H", "2a", 0.0368, 0.6038, 0.6281], ["H", "2a", 0.0456, 0.2691, 0.723], ["H", "2a", 0.1241, 0.9701, 0.4913], ["H", "2a", 0.1951, 0.3502, 0.609], ["H", "2a", 0.2104, 0.4702, 0.9687], ["H", "2a", 0.3244, 0.1893, 0.9479], ["H", "2a", 0.3838, 0.5149, 0.8628], ["H", "2a", 0.483, 0.7698, 0.0915], ["Zn", "2a", 0.2248, 0.0339, 0.2326], ["Zn", "2a", 0.4562, 0.8138, 0.7674], ["V", "2a", 0.024, 0.8971, 0.8048], ["V", "2a", 0.3855, 0.632, 0.3974], ["C", "2a", 0.1223, 0.3757, 0.7047], ["C", "2a", 0.2837, 0.4239, 0.881], ["O", "2a", 0.1201, 0.2651, 0.1447], ["O", "2a", 0.1425, 0.5406, 0.3431], ["O", "2a", 0.1574, 0.8044, 0.6949], ["O", "2a", 0.19, 0.9879, 0.9875], ["O", "2a", 0.356, 0.811, 0.3116], ["O", "2a", 0.4739, 0.0263, 0.6915], ["O", "2a", 0.4913, 0.1422, 0.3706]], "relaxed_in": "r²SCAN+U+rVV10 (U = 1 eV on V)", "starting_structure": "a measured one from the Crystallography Open Database"}, "values": {"filled_shells": {"N 2p": {"electrons_per_atom": 4.1, "centre_eV": -4.71, "lower_mark_eV": -7.7, "upper_mark_eV": -0.7}, "H 1s": {"electrons_per_atom": 0.6, "centre_eV": -5.05, "lower_mark_eV": -9.0, "upper_mark_eV": -1.8}, "Zn 3d": {"electrons_per_atom": 9.9, "centre_eV": -4.14, "lower_mark_eV": -5.1, "upper_mark_eV": -1.8}, "V 3d": {"electrons_per_atom": 2.9, "centre_eV": -3.12, "lower_mark_eV": -4.8, "upper_mark_eV": -1.6}, "C 2p": {"electrons_per_atom": 2.9, "centre_eV": -4.52, "lower_mark_eV": -7.8, "upper_mark_eV": -1.8}, "O 2p": {"electrons_per_atom": 4.9, "centre_eV": -2.27, "lower_mark_eV": -4.7, "upper_mark_eV": -0.6}}, "shares_within_0.3_eV_of_the_valence_band_top_percent": {"O 2p": 54, "N 2p": 21, "Zn 3d": 11, "H 1s": 4, "C 2p": 3, "V 3d": 2, "the rest": 4}, "shares_within_0.3_eV_of_the_conduction_band_bottom_percent": {"V 3d": 71, "O 2p": 24, "the rest": 5}, "shares_of_the_highest_filled_state_percent": {"O 2p": 60, "N 2p": 16, "Zn 3d": 12, "H 1s": 4, "C 2p": 3, "V 3d": 1, "the rest": 3}, "shares_of_the_lowest_empty_state_percent": {"V 3d": 72, "O 2p": 22, "H 1s": 1, "the rest": 6}}, "ground_state": {"method": "r²SCAN+U+rVV10", "program": "our DFT code", "energy_above_hull_meV_per_atom": 89, "magnetic_order": "none"}, "run_times": {"this_property": ["Our DFT code, r²SCAN+U+rVV10 single point with density of states (46 atoms, 48 k-points, 504-point k-mesh for the density of states): 2.1 min on 16 vCPUs (AMD EPYC)."]}}